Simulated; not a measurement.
{"formula": "RbSrPS4", "space_group": "P2_1/m", "property": "spin–orbit splittings at the band edges", "method": {"name": "r²SCAN with spin–orbit coupling", "program": "dft", "known_error": "In our tests on 11 semiconductors with no atom heavier than tellurium, r²SCAN's split-off energies were typically 5% under the measured ones (in Carrier and Wei, arXiv:cond-mat/0403409), while its gaps are usually too narrow, and its spin splittings have had only one test against measurement (Sakano et al., arXiv:1205.3005)."}, "notes": ["The bands, and so the gap, were made self-consistent with spin–orbit coupling, with no atom moved.", "The crystal has an inversion, which with time reversal keeps every level twofold, so no band's spins are split.", "Coordinates of k are in the reciprocal axes of the conventional cell.", "The remaining notes are on the crystal's structure and ground state.", "The gap in r²SCAN+rVV10 is typically 20 to 30% too narrow, by our tests."], "structure": {"cell": {"a": 6.492, "b": 6.689, "c": 9.025, "beta": 108.52}, "sites": [["Rb", "2e", 0.1984, 0.25, 0.4222], ["Sr", "2e", 0.2755, 0.25, 0.9597], ["P", "2e", 0.6905, 0.25, 0.8031], ["S", "2e", 0.8565, 0.25, 0.0392], ["S", "2e", 0.8927, 0.25, 0.6713], ["S", "4f", 0.5072, 0.5045, 0.2428]], "relaxed_in": "r²SCAN+rVV10", "starting_structure": "a calculated one from the Alexandria database"}, "values": {"r²SCAN_gap_without_the_coupling_eV": 2.97, "r²SCAN_gap_with_the_coupling_eV": 2.97, "valence_top_at": "zone-boundary point k = (0.5, 0, 0)", "conduction_bottom_at": "zone-boundary point k = (0.5, 0, 0)", "valence_spin_splitting_meV": 0, "valence_spin_splitting_coefficient_α_eV_Å": 0, "conduction_spin_splitting_meV": 0, "conduction_spin_splitting_coefficient_α_eV_Å": 0}, "ground_state": {"method": "r²SCAN+rVV10", "program": "dft", "energy_above_hull_meV_per_atom": 0, "magnetic_order": "none"}, "notes_on_the_results": {"notes": ["Without the coupling, neither edge is a threefold level that lies clear of the other bands, so no split-off energy is given."]}, "run_times": {"this_property": ["r²SCAN single point, 2 runs (14 atoms): 11 s (24 k-points) and 13 s (96 k-points) on 4 vCPUs.", "r²SCAN single point with band energies (14 atoms, 24 k-points, bands at 84 k-points): 8 s on 16 vCPUs (AMD EPYC).", "r²SCAN single point with band energies (14 atoms, 24 k-points, bands at 36 k-points): 21 s on 4 vCPUs (Intel Xeon).", "r²SCAN+SOC single point with band energies (14 atoms, 24 k-points, with a search for the band edges over many further k-points): 18 s on 16 vCPUs (Intel Xeon).", "Together these used 9.9 vCPU-minutes."]}}